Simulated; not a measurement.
{"formula": "Cu2CdGeSe3S", "space_group": "Cm", "property": "point defect", "of": {"defect": "Cd vacancy"}, "method": {"name": "HSE06 supercell at one k-point, with the atoms held where r²SCAN left them after a search in PBEsol, and corrected for its size", "program": "VASP 6.6.1, with our DFT code for the band gap and the permittivities, and pydefect 0.10.1 for the correction"}, "notes": ["Charges from +2 to −2 were calculated, in a supercell of 48 atoms whose images lie 10.5 Å apart. There, at one mean-value k-point, away from Γ, VASP relaxed 15 defect structures with PBEsol, and then, with r²SCAN, the best at each charge that the defect held. A relaxation stops, often at its first step in the second functional, once it is predicted to gain under 4 meV more in the first or 8 meV in the second, and that gain is counted. One that runs out of steps may have up to 50 meV left. The size correction (after Kumagai and Oba) uses a static permittivity of 11.6 to 12.0 by axis, from our DFT code's perturbation theory with r²SCAN. That functional gives this crystal a direct gap of only 0.30 eV, so the permittivity is a rough one, from a coarse k-mesh that avoids the points of high symmetry.", "At a charge of 0 or above, the vacancy's holes can bond the anions around it in many ways. So further starting structures brought those anions together, or moved one towards the empty site. The most promising new structures, if any, were also relaxed in r²SCAN, and count where it finds them clearly lower. A still lower one isn't ruled out.", "A shallow level's depth isn't the hybrid's own, since the model takes its mass and permittivity from the study in r²SCAN.", "The remaining notes are on the crystal's structure and ground state.", "r²SCAN puts Cu's and Ag's filled d levels too high, so such a compound's gap is typically 0.6 to 1.1 eV too narrow, and can close."], "caution": "Some of these results are doubtful; see the notes after them.", "values": {"host_band_gap_eV": 1.02, "stable_charges": [0, -1, -2], "transition_levels": [{"charges": "0/-1", "above_valence_band_eV": 0.04, "below_conduction_band_eV": 0.98, "kind": "shallow acceptor"}, {"charges": "-1/-2", "above_valence_band_eV": 0.17, "below_conduction_band_eV": 0.85, "kind": "shallow acceptor"}]}, "structure": {"cell": {"a": 8.054, "b": 8.074, "c": 6.76, "beta": 126.05}, "sites": [["Cu", "4b", 0, 0.2356, 0], ["Cd", "2a", 0.4869, 0, 0.4781], ["Ge", "2a", 0.9993, 0, 0.4831], ["Se", "2a", 0.6307, 0, 0.2102], ["Se", "4b", 0.1311, 0.2315, 0.757], ["S", "2a", 0.0929, 0, 0.2239]], "relaxed_in": "r²SCAN", "starting_structure": "a calculated one from the Open Quantum Materials Database"}, "ground_state": {"method": "r²SCAN", "program": "our DFT code", "energy_above_hull_meV_per_atom": 9, "magnetic_order": "none"}, "notes_on_the_results": {"notes": ["VASP then ran HSE06 on two of the defect's structures and on the perfect cell, with the atoms held. Those are the states that were stable in r²SCAN or might become so, and the hybrid hasn't tested any other charge. The valence-band top is the perfect cell's highest level, moved by r²SCAN's step from its k-point to the true top, and the gap of 1.0 eV is HSE06's by our DFT code.", "As the Fermi level rises through the gap, the defect's charge goes from 0 to −1, then −2. (0/−1) is shallow: no deeper state of its hole was found, and a hydrogen-like model with a calculated band mass of 0.44 free-electron masses binds it by roughly 0.043 eV. (−1/−2) is shallow: no deeper state of its hole was found, and a hydrogen-like model with a calculated band mass of 0.44 free-electron masses binds it by roughly 0.17 eV. No positive state was found to be stable in the gap.", "Counting from the valence-band top, the study from r²SCAN's energies, in the same gap, has (0/−1) shallow, about 0.043 eV from the valence-band top by a hydrogen-like model; (−1/−2) shallow, about 0.17 eV from the valence-band top by a hydrogen-like model.", "At a charge of −2, its nearest S (at first 2.57 Å away) moves about 0.1 Å inwards, and its 3 nearest Se (at first 2.65 Å away) move about 0.25 Å inwards.", "In HSE06 some of the charge is in a band at a charge of −1, so that state is left out.", "These further numbers aren't settled. A state at a charge of −1 isn't counted, since some of the charge is in a band. If it is counted, then by HSE06's own states, at −1 and −2, (−1/−2) lies 0.46 eV above the valence-band top. The energy of so spread a hole depends on the cell. At its one k-point, the perfect crystal's highest filled level lies 0.14 eV below the valence-band top, and the hole gains up to 0.12 eV by exchange with itself."], "on_the_method": {"known_error": "This sort of defect wasn't checked systematically, but donors' levels deeper than 0.1 eV were 0.3 eV from measured ones on average, and anion vacancies' 0.5 eV."}}, "run_times": {"this_property": ["Our DFT code, r²SCAN single point (8 atoms, 60 k-points): 16 s on 4 vCPUs (Intel Xeon Platinum 8175M).", "Our DFT code, HSE06 single point with band energies (8 atoms, 80 k-points, bands at 1 k-point): 80 s on 16 vCPUs (AMD EPYC).", "Our DFT code, r²SCAN single point with band energies (8 atoms, 5×5×5 k-mesh, bands at 4 k-points): 15 s on 4 vCPUs (AMD EPYC).", "Our DFT code, r²SCAN DFPT permittivity and Born charges with their ground state (8 atoms, 48 k-points): 2.5 min on 16 vCPUs (AMD EPYC).", "Our DFT code, r²SCAN DFPT Γ-point phonons with their ground state (8 atoms, 48 k-points): 15 min on 16 vCPUs (AMD EPYC).", "pydefect, finite-size charge corrections, 9 runs: 2 s each on 4 vCPUs, summing to 18 s.", "Its runs, timed or not, include those on the perfect crystal, and the semilocal search for the defect's structures."]}}